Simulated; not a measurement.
{"formula": "MgTe", "space_group": "F-43m", "property": "vacancy", "of": {"defect": "Mg vacancy", "charge": 0}, "method": {"name": "r²SCAN+rVV10 supercell, relaxed in a fixed cell", "program": "dft", "known_error": "In 25 pure metals the vacancy's energy was 0.3 eV from the measured one on average and up to 1.1 eV off, and five vacancies other than O's in compounds with a gap were 0.2 to 1.1 eV too low; no alloy or metallic compound was checked, and of magnetic compounds only two oxides, whose O vacancies were 0.3 and 0.9 eV too high."}, "notes": ["It is in a supercell of 64 atoms that repeats every 12.9 Å.", "In the compound the chemical potential of Mg is at most its element's, and wherever it is lower, the vacancy costs less by as much.", "Only the neutral defect was calculated, though in a crystal with a gap a charged one may cost less.", "The values leave out spin–orbit coupling.", "The remaining notes are on the crystal's structure and ground state.", "The gap in r²SCAN+rVV10 is typically 20 to 30% too narrow, by our tests.", "With spin–orbit coupling a gap in r²SCAN+rVV10 is usually too narrow, so it needn't be nearer the real one than the gap without."], "structure": {"cell": {"a": 6.441}, "sites": [["Mg", "4a", 0, 0, 0], ["Te", "4c", 0.25, 0.25, 0.25]], "relaxed_in": "r²SCAN+rVV10", "starting_structure": "a calculated one from the Open Quantum Materials Database"}, "values": {"formation_energy_with_its_atom_put_in_its_element_eV": 4.57, "the_same_with_no_atom_moved_eV": 4.62, "element_as": "hcp Mg (space group P6_3/mmc)", "change_of_net_moment_muB": 2.0}, "ground_state": {"method": "r²SCAN+rVV10", "program": "dft", "energy_above_hull_meV_per_atom": 0, "magnetic_order": "none"}, "notes_on_the_results": {"notes": ["Relaxing moves the nearest atoms: 4 Te by 0.15 Å inwards.", "The crystal's gap in r²SCAN+rVV10 is 3.10 eV, and the vacancy leaves 1.0 electrons in it, about 0.3 eV above the valence band, and 2.0 empty states in it, about 0.4 eV above the valence band.", "A learned potential (PET-OMat) gave DFT its first guess, and found no other low minimum by pushing the atoms around this vacancy. A further starting structure for DFT had a new bond between two of the vacancy's anions. That gave no clearly lower form. Also relaxed: the same site from a starting structure with bonded anions, 0.10 eV higher (its largest move is Te's 0.87 Å, its shortest new contact is Te–Te at 2.82 Å and its highest filled level lies about 0.5 eV above the valence band). A hybrid might put the form with bonded anions lowest, since a functional without exact exchange favours holes that are spread out. HSE with 34.5% exact exchange and spin–orbit coupling puts the Te–Te pair of CdTe's Cd vacancy 0.52 eV under the tetrahedral form (Kavanagh et al., arXiv:2103.00984)."]}, "run_times": {"this_property": ["The learned potential PET-OMat, relaxations of a supercell with a vacancy (63 atoms, 1 defect position): 28 s on 16 vCPUs (AMD EPYC).", "r²SCAN+rVV10 relaxation in a fixed cell (63 atoms, 4 k-points, 4 steps): 23 s on 16 vCPUs (AMD EPYC).", "r²SCAN+rVV10 single point, 9 runs (63 atoms): from 23 s (4 k-points, spin-polarised) to 84 s (3×3×3 k-mesh, spin-polarised) on 16 vCPUs (AMD EPYC), summing to 5.5 min.", "r²SCAN+rVV10 single point, 2 runs (2 atoms): 4 s (128 k-points) and 5 s (864 k-points) on 4 vCPUs (AMD EPYC).", "r²SCAN+rVV10 relaxation in a fixed cell, 3 runs (4 k-points): from 20 s (64 atoms, 3 steps) to 35 s (63 atoms, 5 steps) on 16 vCPUs (AMD EPYC), summing to 83 s.", "Together these used 2.1 vCPU-hours.", "Its runs, timed or not, include those on the perfect crystal, but not any shared ones behind its element's energy."]}}